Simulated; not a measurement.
{"formula": "Na3NdPm2S6", "space_group": "C2/m", "property": "relaxed structure and formation energy", "method": {"name": "r²SCAN", "program": "our DFT code", "known_error": "On compounds of trivalent lanthanides with 4f in the core in our tests, it missed measured volumes by 1.5% and five formation enthalpies by 0.1 eV per atom on average. Its competing phases and elements may have used any of our builds. Put on one zero, their energies agreed within 0.13 meV per atom in nine of ten, but about one magnetic run in fifty ended in another state."}, "notes": ["A learned potential took the relaxation's first steps, and DFT finished it. No distortion of lower symmetry was looked for, except any that an order of spins or orbitals brings, so the crystal may be unstable against one.", "The hull is built from a list of measured and predicted phases of these elements, in the same method. Most of those were relaxed by a learned potential and then loosely by DFT, which in a few left the potential's cell as it was.", "The density takes Pm's mass number as 145.", "A label such as Na1 counts that element's sites, in the structure's order.", "The formation energy is relative to bcc Na, double hcp Nd, double hcp Pm and orthorhombic S₈.", "Our list of phases has no other structure of this formula, so none was compared.", "Nd and Pm are calculated as trivalent, with their 4f electrons held in the core, so those moments and levels are left out. Their PAW files are pslibrary's, regenerated with an added f projector that was set by agreement with VASP.", "Holding 4f in the core leaves false steps in formation energy from one lanthanide to the next. The energy above the hull mostly cancels these steps. A frozen 4f shell overstates the lanthanides' contraction. In our r²SCAN tests against measured cells, insulators' volumes were typically 2% too large with Pr or Nd and 1 to 2% too small with Dy to Tm, against 0.5% too large with Y, La or Lu.", "Promethium has no stable isotope, so this crystal is radioactive.", "The gap in r²SCAN is usually too narrow, but the 4f levels that are left out, above all Pr's and Tb's, can really lie inside a wide gap, and make the real one narrower still."], "structure": {"cell": {"a": 7.106, "b": 12.307, "c": 7.051, "beta": 109.63}, "sites": [["Na", "2a", 0, 0, 0], ["Na", "4g", 0, 0.3332, 0], ["Nd", "2d", 0, 0.5, 0.5], ["Pm", "4h", 0, 0.1667, 0.5], ["S", "4i", 0.2431, 0, 0.7347], ["S", "8j", 0.2457, 0.3324, 0.7344]], "relaxed_in": "r²SCAN", "before_relaxation": {"source": "a calculated one from the Alexandria database", "space_group": "C2/m", "cell": {"a": 7.123, "b": 12.334, "c": 7.098, "beta": 109.54}, "sites": [["Na", "2a", 0, 0, 0], ["Na", "4g", 0, 0.3332, 0], ["Nd", "2d", 0, 0.5, 0.5], ["Pm", "4h", 0, 0.1667, 0.5], ["S", "4i", 0.2425, 0, 0.7327], ["S", "8j", 0.2451, 0.3324, 0.7324]]}}, "values": {"formation_energy_eV_per_atom": -2.091, "energy_above_hull_meV_per_atom": 0, "band_gap_eV": 2.55, "gap_is_direct": false, "least_direct_gap_eV": 2.82, "density_g_per_cm3": 3.98, "volume_Å3_per_atom": 24.2, "magnetic_order_without_4f_moments": "none", "dimensions_of_bonding": 3, "is_polar": false, "nearest_neighbours_Å": {"Pm–S": 2.83, "Nd–S": 2.85, "Na–S": 2.94}, "neighbours": {"Na1": "6 S (2 at 2.94 and 4 at 2.96 Å) [NaS₆ octahedron]", "Na2": "6 S (2 at 2.94 and 4 at 2.96 Å) [NaS₆ octahedron]", "Nd": "6 S at 2.85 Å [NdS₆ octahedron]", "Pm": "6 S at 2.83 Å [PmS₆ octahedron]", "S1": "2 Pm at 2.83 Å, 1 Nd at 2.85 Å and 3 Na (1 at 2.94 and 2 at 2.96 Å)", "S2": "2 Pm at 2.83 Å, 1 Nd at 2.85 Å and 3 Na (1 at 2.94 and 2 at 2.96 Å)"}, "lowest_mixture_of_other_formulas": [{"formula": "NaPmS2", "space_group": "R-3m", "share_of_atoms": 0.667, "formation_energy_eV_per_atom": -2.096, "structure_is_by_analogy": true}, {"formula": "NaNdS2", "space_group": "R-3m", "share_of_atoms": 0.333, "formation_energy_eV_per_atom": -2.081, "structure_is_from": "the Materials Project"}], "energy_above_that_mixture_meV_per_atom": 0}, "notes_on_the_results": {"notes": ["Through its 6 S, each Na shares edges with 6 Na, 2 Nd and 4 Pm, and corners with 2 Nd and 4 Pm. Through its 6 S, Nd shares edges with 6 Na and 6 Pm, and corners with 6 Na. Through its 6 S, Pm shares edges with 6 Na, 3 Nd and 3 Pm, and corners with 6 Na.", "No moments survive from a start with parallel spins.", "The band gap is indirect, from a point near k = (0.17, 0.21, −0.05) to the zone-boundary point k = (0, 1, 0). The least direct gap lies at the zone-boundary point k = (0.5, 0.5, −0.5). Here k is in the reciprocal axes of the conventional cell."]}, "run_times": {"relaxation_and_ground_state": ["The learned potential PET-OMat, first guess at the structure, which DFT may not use (12 atoms): 7 s on 4 vCPUs (AMD EPYC).", "Our DFT code, r²SCAN single point, 2 runs (12 atoms): 19 s (36 k-points, spin-polarised) and 30 s (135 k-points) on 4 vCPUs (Intel Xeon).", "Our DFT code, r²SCAN relaxation (12 atoms, 36 k-points, 5 steps): 26 s on 4 vCPUs (Intel Xeon).", "Our DFT code, r²SCAN single point with band energies (12 atoms, 36 k-points, bands at 65 k-points): 14 s on 16 vCPUs (Intel Xeon).", "Our DFT code, r²SCAN single point with band energies, 2 runs (12 atoms, 36 k-points): 20 s (bands at 28 k-points) and 21 s (bands at 30 k-points) on 4 vCPUs (Intel Xeon).", "Together these used 12 vCPU-minutes."]}}